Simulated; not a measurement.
{"formula": "RbI", "space_group": "Fm-3m", "property": "the optical frequencies, with the atoms that move in each", "method": {"name": "lattice dynamics at Γ, starting from the crystal as relaxed in PBE+D3", "program": "our DFT code", "run_in": "PBE+D3", "as_run": ["Our DFT code calculated the vibrations at Γ by perturbation theory in PBE+D3, for the relaxed crystal."], "in_general": "The harmonic frequencies at the zone centre of the primitive cell are calculated in the ground state's own method and magnetic order, for a metal or an insulator. They leave out the longitudinal shift, anharmonicity and the rest of the zone, so they can't show that a crystal is stable. Against 15 or more crystals' measurements, r²SCAN's and HSE06's highest frequency was typically 2 or 3% off, more if soft. Our DFT code gives the force constants, or VASP the forces on displaced atoms, from which our own scripts take them. The scripts impose the crystal's symmetry and the acoustic sum rule, and find the modes."}, "notes": ["Our DFT code calculated the vibrations at Γ by perturbation theory in PBE+D3, for the relaxed crystal."], "structure": {"cell": {"a": 7.322}, "sites": [["Rb", "4a", 0, 0, 0], ["I", "4b", 0.5, 0.5, 0.5]], "relaxed_in": "PBE+D3", "starting_structure": "a measured one from the Crystallography Open Database"}, "values": {"lowest_optical_vibration_at_Γ_in_cm⁻¹": 77, "highest_vibration_at_Γ_without_the_longitudinal_shift_in_cm⁻¹": 77}, "notes_on_the_results": {"notes": ["Optical vibrations at Γ in cm⁻¹: 77 (×3). Its kinetic energy is 60% Rb and 40% I. In a polar crystal these are the transverse frequencies.", "Each element's frequency in cm⁻¹, if one of its atoms moved in every primitive cell, all in step, with the other atoms held, as a root mean square over sites and directions: Rb 59 and I 49. The root mean square of all the frequencies at Γ, with the three acoustic ones as zero, is 54 cm⁻¹."]}, "run_times": {"this_calculation": ["Our DFT code, PBE+D3 DFPT Γ-point phonons with their ground state (2 atoms, 5×5×5 k-mesh): 3 s on 4 vCPUs (Intel Xeon)."]}}